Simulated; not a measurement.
{"formula": "Ag2ZnIn2S5", "space_group": "Cm", "property": "second-order optical susceptibility", "method": {"name": "r²SCAN perturbation theory to third order, for the electrons at low frequency with the ions held", "program": "The DFT code, with our own scripts for the figures over directions", "known_error": "The error of these figures isn't known, since our tests against measurement counted no such run."}, "notes": ["The response has local fields but no excitons, and keeps r²SCAN's own gap, which is about 0.6 eV on its k-mesh, though a mesh can miss the band edges.", "The remaining notes are on the crystal's structure and ground state.", "r²SCAN puts Cu's and Ag's filled d levels too high, so such a compound's gap is typically 0.6 to 1.1 eV too narrow, and can close."], "caution": "Some of these results are doubtful; see the notes after them.", "values": {"powder_d_pm_per_V": null, "largest_d_with_pump_and_harmonic_polarised_alike_pm_per_V": null}, "structure": {"cell": {"a": 20.972, "b": 3.984, "c": 5.849, "beta": 106.12}, "sites": [["Ag", "2a", 0, 0, 0], ["Ag", "2a", 0.2118, 0, 0.206], ["Zn", "2a", 0.4117, 0, 0.4127], ["In", "2a", 0.6032, 0, 0.6118], ["In", "2a", 0.8092, 0, 0.8003], ["S", "2a", 0.1066, 0, 0.8678], ["S", "2a", 0.3167, 0, 0.067], ["S", "2a", 0.5033, 0, 0.2746], ["S", "2a", 0.7061, 0, 0.4747], ["S", "2a", 0.903, 0, 0.6209]], "relaxed_in": "r²SCAN", "starting_structure": "a calculated one, made by putting other elements into a structure from the Materials Project or the Crystallography Open Database and relaxing it with the learned potential PET-OMat"}, "ground_state": {"method": "r²SCAN", "program": "dft", "energy_above_hull_meV_per_atom": 21, "magnetic_order": "none"}, "notes_on_the_results": {"notes": ["This run failed a check, so its figures are only in these notes, as calculated, and aren't given as values. In r²SCAN the least direct gap is only 0.61 eV, under our limit of 0.7 eV, below which a response of third order depends strongly on the gap, and may not be converged.", "d = χ⁽²⁾/2 in pm/V, with x along a, y along b and z normal to both: d₃₁ = −25.7, d₁₁ = +22.9, d₃₂ = −21.6, d₃₃ = −15.1, d₁₂ = +14.8, d₁₃ = −4.58, and symmetry gives the rest.", "Kurtz and Perry's root mean square over orientations, as for a powder, is 29.8 pm/V. With the pump and its harmonic polarised alike, d reaches 43.3 pm/V, at θ = 63° from z and φ = 154° from x.", "The electrons' refractive index at low frequency is 2.532 for light polarised along b; 2.550 at θ = 75° from z and φ = 180° from x; 2.562 at θ = 15° from z and φ = 0° from x (x lies along a, and z is normal to a and b). Miller's ratio, the powder's d over the cube of the mean susceptibility of 5.49, is 0.180 pm/V. The run bounds its own numerical error at 0.14 pm/V in an entry of d."]}, "run_times": {"this_property": ["r²SCAN DFPT Raman tensors and χ⁽²⁾ with their ground state (10 atoms, 48 k-points, 576-point k-mesh for the density and further k-points of its own for the field's response): 12 min on 16 vCPUs (AMD EPYC)."]}}